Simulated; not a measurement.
{"formula": "K3CrS4", "space_group": "Fmm2", "property": "magnetic ground state among collinear orders", "method": {"name": "r²SCAN+rVV10", "program": "dft", "known_error": "On metals of V to Ni other than oxides and halides in our tests, it told rightly whether a magnet has a net moment or is an antiferromagnet in 82 of 96, made strong magnets' net moments 14% too large on average, and gave moments to 13 of 22 that have no magnetic order. Its competing phases and elements may have used any of our builds. Put on one zero, their energies agreed within 0.13 meV per atom in nine of ten, but about one magnetic run in fifty ended in another state."}, "notes": ["The moments are spins alone, and a site's is that within a sphere whose radius is about 0.4 of its atom's shortest bond.", "A label such as S2 counts that element's sites, in the structure's order.", "The polarisation is averaged over about 0.1 eV.", "Without a U, r²SCAN+rVV10 can turn an insulating sulfide or selenide with moments into a metal, as r²SCAN did GaV₄S₈ in our tests, though most such metals had no gap in HSE06 either.", "r²SCAN+rVV10 can give a metal moments that are too large, or that the real one lacks, and can choose the wrong order."], "caution": "Some of these results are doubtful; see the notes after them.", "values": {"magnetic_order": "ferromagnetic", "kind_of_order_is_decided_in_this_method": true, "net_moment_μB_per_formula_unit": 1.0, "magnetisation_T": 0.054, "site_moments_μB": {"Cr": 1.12, "S2": -0.05, "S1": -0.05}, "spin_polarisation_at_fermi_level_percent": 100, "whole_band_gap_of_the_insulating_spin_eV": 2.02, "list_of_orders_from_another_structure_or_filling": [{"order": "parallel spins", "energy_meV_per_magnetic_atom": 0}, {"order": "spins opposed in 1/4 of the Cr–Cr pairs at 6.52 Å", "energy_meV_per_magnetic_atom": 9.0}, {"order": "spins opposed in half of the Cr–Cr pairs at 6.52 Å", "energy_meV_per_magnetic_atom": 16.2}, {"order": "spins opposed in all of the Cr–Cr pairs at 6.52 Å", "energy_meV_per_magnetic_atom": 66}]}, "structure": {"cell": {"a": 9.652, "b": 11.637, "c": 7.638}, "sites": [["K", "4a", 0, 0, 0], ["K", "8b", 0.25, 0.25, 0.0757], ["Cr", "4a", 0, 0, 0.4965], ["S", "8c", 0, 0.1545, 0.3418], ["S", "8d", 0.1765, 0, 0.6607]], "relaxed_in": "r²SCAN+rVV10", "starting_structure": "a calculated one, made by putting other elements into a structure from the Materials Project or the Crystallography Open Database and relaxing it with the learned potential PET-OMat"}, "ground_state": {"method": "r²SCAN+rVV10", "program": "dft", "energy_above_hull_meV_per_atom": 87}, "notes_on_the_results": {"notes": ["By their coarse meshes of k-points, the list's energies can be several meV off.", "The runs in the list of orders had another structure, spin state or filling of the orbitals than the ground state, so their energies don't measure the coupling of its spins.", "In a separate calculation of its elastic constants at 0 K, a strain lowered the structure's energy, so it came out mechanically unstable. These values are for it undistorted.", "The crystal's relaxation began in space group I-43m with 8 atoms in the primitive cell, and didn't keep that symmetry.", "Another structure of this formula, one from Alexandria in space group Pnma, lies 48 meV per atom below the crystal.", "This is the lowest state found from 12 collinear starts. The list's distances and energies, per Cr, are from rougher runs with fewer k-points, on the structure to which parallel spins first relaxed. With the two compared states relaxed and with the full k-points, the best other state (spins opposed in half of the pairs at 6.52 Å) lies 8.4 meV per Cr higher. The list leaves out the state without moments, which lies at +333.", "Parallel spins gain 59 meV per Cr on leaving the crystal's symmetry, under which the electrons share a degenerate level's orbitals equally. That comes from filling some of those orbitals rather than others, together with the distortion, and mostly from the filling if the atoms hardly move.", "It is a half-metal, with its gap in the minority spin."]}}